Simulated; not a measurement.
{"formula": "LiNbS2", "space_group": "P6_3/mmc", "property": "spin–orbit splittings at the band edges", "method": {"name": "r²SCAN with spin–orbit coupling", "program": "dft", "known_error": "In our tests on 11 semiconductors with no atom heavier than tellurium, r²SCAN's split-off energies were typically 5% under the measured ones (in Carrier and Wei, arXiv:cond-mat/0403409), while its gaps are usually too narrow, and its spin splittings have had only one test against measurement (Sakano et al., arXiv:1205.3005)."}, "notes": ["The bands, and so the gap, were made self-consistent with spin–orbit coupling, with no atom moved.", "The crystal has an inversion, which with time reversal keeps every level twofold, so no band's spins are split.", "Coordinates of k are in the reciprocal axes of the conventional cell."], "values": {"r²SCAN_gap_without_the_coupling_eV": 0.82, "r²SCAN_gap_with_the_coupling_eV": 0.82, "valence_top_at": "Γ", "conduction_bottom_at": "near k = (0.17, 0.17, 0)", "valence_spin_splitting_meV": 0, "valence_spin_splitting_coefficient_α_eV_Å": 0, "conduction_spin_splitting_meV": 0, "conduction_spin_splitting_coefficient_α_eV_Å": 0}, "structure": {"cell": {"a": 3.371, "c": 12.891}, "sites": [["Li", "2a", 0, 0, 0], ["Nb", "2b", 0, 0, 0.25], ["S", "4f", "1/3", "2/3", 0.1281]], "relaxed_in": "r²SCAN", "starting_structure": "a measured one from the Crystallography Open Database"}, "ground_state": {"method": "r²SCAN", "program": "dft", "energy_above_hull_meV_per_atom": 0, "magnetic_order": "none"}, "notes_on_the_results": {"notes": ["Without the coupling, neither edge is a threefold level that lies clear of the other bands, so no split-off energy is given.", "The remaining notes are on the crystal's structure and ground state.", "At its size, the gap in r²SCAN is typically 20 to 40% too narrow, by our tests, and can be under half the real one."]}, "run_times": {"this_property": ["r²SCAN+SOC single point with band energies (8 atoms, 192 k-points, with a search for the band edges over many further k-points): 5 s on 16 vCPUs (AMD EPYC)."]}}